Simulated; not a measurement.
{"formula": "CaRhRuO6", "space_group": "P-31c", "property": "lattice thermal conductivity", "of": {"temperature_K": 300}, "method": {"name": "the phonons' Boltzmann equation with three-phonon, four-phonon and isotope scattering but none by spins, and wave-like tunnelling between branches, on forces from r²SCAN", "program": "The DFT code, phono3py 4.13 and FourPhonon 1.3, with our own scripts for the force constants", "known_error": "Our test against measurement left out runs that failed such a check."}, "notes": ["The crystal is taken as perfectly ordered, and any mixing of its elements on one kind of site, as in a solid solution, would usually lower the conductivity, and greatly if their masses differ widely.", "The forces are those of the antiferromagnetic state that was calculated, at 0 K. Heat that the spins carry is left out, and so is their scattering of phonons. That scattering would lower the lattice's part, above all where the spins are disordered. In our test at 300 K, MnF₂, MnO and MnTe, and NiO and Fe₂O₃ with a U, came out at 0.7 to 1.4 times their measured conductivities, but Cr₂O₃ at 3.4 times.", "Wavevectors q are in the reciprocal axes of the conventional cell.", "The remaining notes are on the crystal's structure and ground state.", "The ground state leaves out spin–orbit coupling, which is strong on Rh and Ru, and can change or remove the moments, and with them the order and any gap.", "r²SCAN can choose the wrong magnetic order, or give one to a crystal that really has none."], "caution": "Some of these results are doubtful; see the notes after them.", "structure": {"cell": {"a": 5.18, "c": 9.759}, "sites": [["Ca", "2b", 0, 0, 0], ["Rh", "2c", "1/3", "2/3", 0.25], ["Ru", "2d", "2/3", "1/3", 0.25], ["O", "12i", 0.0046, 0.3782, 0.6425]], "relaxed_in": "r²SCAN", "starting_structure": "a calculated one from the Alexandria database"}, "values": {"conductivity_W_per_m_K": null}, "ground_state": {"method": "r²SCAN", "program": "dft", "energy_above_hull_meV_per_atom": 55, "magnetic_order": "antiferromagnetic", "kind_of_order_is_decided_in_this_method": false}, "notes_on_the_results": {"notes": ["The conductivity isn't settled, since the fitted force constants miss the harmonic forces by 5.6%, where the limit is 5%. That is a failure of the fit, which in a magnet or a metal can come of the electrons changing their state as the atoms move.", "The solution itself came to 4.76 W/(m K), as a mean over directions. That and the figures below may be far off, and count as no values. The force constants were fitted to the forces in 78 randomly displaced supercells, without the long-range forces of Born charges, for which the crystal's gap in r²SCAN is too narrow.", "By direction, the solution came to 5.85 W/(m K) in the plane of a and b, and 2.59 along c.", "The heat capacity is 2.53 MJ/(m³ K). In displacements as large as classical thermal motion's, the cubic forces are 18% of the harmonic ones. The strongest bonds set that figure, which says little of a loosely held atom. Over all the modes, most of which carry little heat, the phonons' widths are on average 2.3% of their frequencies. Four-phonon collisions make 5% of the scattering of those that carry the heat.", "Half of the heat is carried by phonons below 71 cm⁻¹, and nine tenths below 169, in a spectrum that reaches 640 and whose widest gap runs from 358 to 427. Half is carried by free paths of over 14 nm, in modes that hold 2.0% of the heat capacity. Half is carried by phonons that are faster than 2.6 km/s, and half by those that live longer than 5.4 ps. These medians follow whichever modes still carry the heat, so more scattering can raise them. Those figures are of the mean over directions. In the worst one, half of the heat is carried by modes that hold 0.54% of the heat capacity, and the carriers' velocities have a median component that way of 1.8 km/s, and their lifetimes a median of 8.3 ps. In the best, those are 1.3%, 2.1 km/s and 4.8 ps.", "By frequency, in steps of 25 cm⁻¹ from zero, the shares of the heat are 3, 20, 30, 14, 10, 10, 5, 3 and 1%, with 5% above 225. By branch, counted from the lowest at each wavevector, the first 6 carry 18, 17, 20, 5, 10 and 11%, and the other 48 together 18%.", "These are the 8 modes with the largest shares of the heat on this mesh of 405 wavevectors, each with its number of equivalent wavevectors, its frequency, speed and lifetime, and their joint share: branch 3 at q = (1/9, 0, 0), ×6, 56 cm⁻¹, 6.6 km/s, 15 ps, 7.8%; branch 3 at q = (1/9, 0, 1/5), ×12, 62 cm⁻¹, 5.8 km/s, 8.3 ps, 5.5%; branch 1 at q = (1/9, 0, 1/5), ×12, 29 cm⁻¹, 2.7 km/s, 28 ps, 3.8%; branch 2 at q = (1/9, 0, 1/5), ×12, 31 cm⁻¹, 3.0 km/s, 17 ps, 3.0%; branch 3 at q = (0, 0, 1/5), ×2, 31 cm⁻¹, 4.3 km/s, 38 ps, 2.5%; branch 2 at q = (1/9, 0, 0), ×6, 27 cm⁻¹, 3.3 km/s, 19 ps, 2.4%; branch 1 at q = (1/9, 0, 0), ×6, 22 cm⁻¹, 2.4 km/s, 29 ps, 2.0%; branch 6 at q = (2/9, 0, 1/5), ×12, 109 cm⁻¹, 5.3 km/s, 3.2 ps, 1.3%. The modes nearest Γ also stand for the longer waves that the mesh misses, so their shares, and those of the lowest frequencies, depend on the mesh.", "It would be 5% higher without four-phonon scattering, 1% higher with one isotope of each element, and the same by relaxation times. Tunnelling between modes gives 8% of it, or 0.39 W/(m K), which is left out of the shares of the heat above. Our own correction for the longest sound waves, which phono3py's mesh samples poorly, gives 11% of the conductivity. In grains of 100 nm, whose walls scatter every phonon, it is 3.80 W/(m K), or 80% as much. That includes 0.39 W/(m K) of tunnelling, which was calculated again with the walls' scattering added to the modes' widths. Of the heat in those grains, tunnelling aside, half is carried below 83 cm⁻¹ and nine tenths below 184, and the lowest three branches carry 47%. With tunnelling, the conductivity within such a grain is 4.72 W/(m K) along a, 4.72 along b and 1.96 along c. Tunnelling isn't calculated again for the mean values without four-phonon scattering and with one isotope of each element, but is held at 0.39 W/(m K).", "By the fitted force constants, the lowest optical mode at Γ is 70 cm⁻¹, moving the atoms mostly perpendicular to c, with 35% of its kinetic energy on Rh, 35% on Ru and 30% on O; and the lowest mode of the waves that double the cell, at A, is 45 cm⁻¹, moving the atoms mostly perpendicular to c, with 32% of its kinetic energy on Rh, 31% on Ru and 29% on O. A mode can be low because its atoms are heavy, so these shares needn't show which atom is held most loosely.", "A separate calculation of its harmonic spectrum, by frozen waves, found no imaginary mode at its own wavevectors.", "The remaining notes are on the crystal's structure and ground state.", "The magnetic order is undecided, since the lowest states are too close to rank with confidence.", "Without a U, the gap in r²SCAN of a compound with moments on an open d shell can be several times too narrow."]}, "run_times": {"this_property": ["Drawing of randomly displaced supercells: 2 s on 4 vCPUs (Intel Xeon).", "r²SCAN single point, 82 runs (spin-polarised): from 67 s (54 atoms, 30 k-points) to 8.2 min (90 atoms, 30 k-points) on 16 vCPUs, summing to 4.4 h.", "phono3py and FourPhonon, phonon Boltzmann transport with three-phonon scattering and randomly sampled four-phonon processes, after a fit of force constants to given forces (18 atoms, 405 three-phonon q-points): 4.3 min on 16 vCPUs (AMD EPYC).", "Together these used 71 vCPU-hours."]}}